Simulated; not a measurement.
{"formula": "Sr2TiO4", "space_group": "I4/mmm", "property": "relaxed structure and ground state", "method": {"name": "vdW-DF2", "program": "VASP 6.6.1", "in_general": "The crystal is relaxed with density functional theory in VASP, a plane-wave PAW code, using vdW-DF2, a nonlocal van der Waals functional, with spin. DFT starts from a learned potential's guess (PET-MAD or PET-OMat) where that lies near the starting structure, and from the starting structure too where the guess goes far. A few collinear magnetic orders are tried wherever a moment survives, and the relaxation keeps the starting symmetry unless such an order lowers it. All this is at 0 K, for perfectly ordered crystals, without zero-point energy, spin–orbit coupling or a Hubbard U. VASP gives the energies, forces and stresses, and our own optimiser moves the atoms and the cell, with the stress corrected for the finite cutoff."}, "structure": {"cell": {"a": 3.967, "c": 12.874}, "sites": [["Sr", "4e", 0, 0, 0.3539], ["Ti", "2a", 0, 0, 0], ["O", "4c", 0, 0.5, 0], ["O", "4e", 0, 0, 0.1583]], "relaxed_in": "vdW-DF2", "starting_structure": "a measured one from the Crystallography Open Database", "before_relaxation": {"space_group": "I4/mmm", "cell": {"a": 3.884, "c": 12.6}, "sites": [["Sr", "4e", 0, 0, 0.355], ["Ti", "2a", 0, 0, 0], ["O", "4c", 0, 0.5, 0], ["O", "4e", 0, 0, 0.152]]}}, "values": {"volume_Å3_per_atom": 14.47, "density_g_per_cm3": 4.71, "formation_energy_eV_per_atom": -3.411, "band_gap_eV": 1.94, "least_direct_gap_eV": 2.13, "magnetic_order": "none"}, "measured": ["Measured at an unlisted temperature: a = 3.884 Å and c = 12.600 Å (Miwa et al., Journal of the European Ceramic Society, 2007; COD 1517788). The relaxed volume is 6.6% larger. In the measured cell, the relaxed fractional coordinates put every atom within 0.08 Å of its measured place."], "notes_on_the_results": {"notes": ["Relaxed Sr₂TiO₄: space group I4/mmm, 7 atoms in the primitive cell, 14.47 Å³ per atom, 4.71 g/cm³", "Neighbours: Sr has 9 O (1 at 2.52, 4 at 2.73 and 4 at 2.81 Å). Ti has 6 O (4 at 1.98 and 2 at 2.04 Å) [TiO₆ octahedron]. O1 has 2 Ti at 1.98 Å (180° apart) and 4 Sr at 2.73 Å. O2 has 1 Ti at 2.04 Å and 5 Sr (1 at 2.52 and 4 at 2.81 Å). The shortest Sr–Ti distance is 3.38 Å, Sr–Sr 3.76 Å and Ti–Ti 3.97 Å.", "Formation energy: −3.411 eV per atom, from fcc Sr (space group Fm-3m), hcp Ti (space group P6_3/mmc) and O₂ molecules.", "Magnetism: no moments survive from a start with parallel spins.", "Band gap (vdW-DF2): 1.94 eV, indirect, from the zone-boundary point k = (0.5, 0.5, 0) to Γ. The least direct gap is 2.13 eV, at Γ. Here k is in the reciprocal axes of the conventional cell."]}, "run_times": {"this_calculation": ["VASP, vdW-DF2 single point, 2 runs (7 atoms): 36 s (75 k-points, spin-polarised, light settings) and 73 s (243 k-points) on 16 vCPUs.", "The learned potential PET-OMat, finite-difference Hessian to precondition DFT's relaxation (7 atoms): 9 s on 4 vCPUs (AMD EPYC).", "VASP, vdW-DF2 relaxation (7 atoms, 75 k-points, 3 steps): 59 s on 16 vCPUs (AMD EPYC).", "VASP, vdW-DF2 single point with band energies (7 atoms, 100 k-points, bands at 86 k-points): 76 s on 16 vCPUs (AMD EPYC).", "Together these used 66 vCPU-minutes."]}}